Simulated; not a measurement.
{"formula": "Ca2Au15In2", "space_group": "R-3m", "property": "optical response and colour of a metal", "method": {"name": "r²SCAN", "program": "dft", "known_error": "In our tests on 21 metals, its reflectance near 633 nm missed the measured one by 4 percentage points in the median, but by 19 to 28 in copper, TiN and AuAl₂, and in an earlier test by 38 in VN."}, "notes": ["The spectrum is that of independent particles, without local fields or spin–orbit coupling. The free electrons' damping isn't calculated, but taken as 0.1 eV. The transitions between bands are smeared by 0.1 eV, and their lifetimes, which would smooth peaks and dips, are left out.", "A reflectance is a flat surface's at normal incidence, and the colour is that of its mirror reflection in daylight. They and ε are means over polarisations. The film is free-standing and has that mean ε, and the sunlight is AM1.5G. The sphere is far smaller than the wavelength, and a value for a range is a mean over photon energy.", "r²SCAN puts the filled d bands of Au too high, so any transitions from them begin too low, in a true metal by some tenths of an eV.", "The lowest plasmon is taken as the first energy at which ε₁ rises through zero with an ε₂ under 2, or under 5 if that zero is sharp."], "values": {"unscreened_plasma_energy_of_free_electrons_eV": 4.52, "least_unscreened_plasma_energy_over_polarisations_eV": 4.07, "polarisation_of_plasmon_and_onset": "along c", "lowest_plasmon_eV": null, "interband_onset_eV": null, "reflectance_percent": {"450 nm": 53, "550 nm": 61, "633 nm": 69, "650 nm": 70}, "permittivity_at_633_nm": {"ε1": -10, "ε2": 12}, "interband_ε2": {"0.5 eV": 123, "0.75 eV": 57, "1 eV": 36, "1.25 eV": 23, "1.5 eV": 18, "2 eV": 11, "3 eV": 8.8, "5 eV": 4.6}, "plasmonic_quality_−ε1/ε2_at_633_nm": 0.89, "colour_CIELAB": {"L*": 83, "a*": 4, "b*": 8, "C*": 9}, "sunlight_absorbed_by_an_opaque_piece_percent": 29, "daylight_through_a_10_nm_film_percent": 35, "width_of_hyperbolic_range_eV": 0.0, "absorption_of_a_small_sphere_in_water_um2_per_um3": {"400 to 700 nm": 24, "700 to 1350 nm": 3.7}, "mean_interband_ε2_from_800_to_2500_nm": 44}, "structure": {"cell": {"a": 9.647, "c": 14.201}, "sites": [["Ca", "6c", 0, 0, 0.3546], ["Au", "9d", 0.5, 0, 0.5], ["Au", "18f", 0.3268, 0, 0], ["Au", "18h", 0.1634, 0.8366, 0.4939], ["In", "6c", 0, 0, 0.1009]], "relaxed_in": "r²SCAN", "starting_structure": "a calculated one from the Alexandria database"}, "ground_state": {"method": "r²SCAN", "program": "dft", "energy_above_hull_meV_per_atom": 44, "magnetic_order": "none"}, "notes_on_the_results": {"notes": ["The free electrons' plasma energy is 4.52 eV (4.1 across c and 5.3 along c). The plasmon is given for light polarised along c, where the crystal conducts best. That polarisation's ε₁ first rises through zero at 6.06 eV, but with an ε₂ of 3.0 that is too damped to count as a plasmon. With such a loss a zero counts only if its width is under a fifth of its energy, and this one's width is 5.29 eV. That polarisation has no plasmon up to 22 eV.", "For light polarised along c, the ε₂ of the transitions between bands is already over 1 at 0.3 eV, the lowest energy that is looked at, so no onset is given.", "At 633 nm, by axis, ε is −8.3 + 15i across c and −14 + 5.6i along c. Depending on the polarisation, it reflects 62% across c and 83% along c, a contrast of 21 points.", "The absorption of a small sphere of it in water has no strong, clear peak between 0.5 and 5 eV, but rises to 99 μm² per μm³ by 5 eV. The sphere's plasmon needs ε₁ near −3.5 and a small ε₂.", "From 6.06 eV to 6.22 eV, ε₁ is negative for one polarisation and positive for another. But to count as hyperbolic it has to be larger in size than ε₂ in both, and no such range is 0.05 eV wide. Within that stretch it comes nearest at 6.13 eV, where ε is −0.12 + 3.3i across c and 0.10 + 3.0i along c."]}, "run_times": {"this_property": ["r²SCAN single point with independent-particle optics (19 atoms, 175 k-points, 286 bands, k·p interpolation between the k-points): 7.0 min on 4 vCPUs (Intel Xeon)."]}}